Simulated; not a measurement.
{"formula": "SrF2", "space_group": "Fm-3m", "property": "the optical frequencies, with the atoms that move in each", "method": {"name": "lattice dynamics at Γ, starting from the crystal as relaxed in r²SCAN+D4", "program": "our DFT code", "run_in": "r²SCAN+D4", "as_run": ["Our DFT code calculated the vibrations at Γ from displacements in r²SCAN+D4, for the relaxed crystal."], "in_general": "The harmonic frequencies at the zone centre of the primitive cell are calculated in the ground state's own method and magnetic order, for a metal or an insulator. They leave out the longitudinal shift, anharmonicity and the rest of the zone, so they can't show that a crystal is stable. Against 15 or more crystals' measurements, r²SCAN's and HSE06's highest frequency was typically 2 or 3% off, more if soft. Our DFT code gives the force constants, or VASP the forces on displaced atoms, from which our own scripts take them. The scripts impose the crystal's symmetry and the acoustic sum rule, and find the modes."}, "notes": ["Our DFT code calculated the vibrations at Γ from displacements in r²SCAN+D4, for the relaxed crystal."], "structure": {"cell": {"a": 5.78}, "sites": [["Sr", "4a", 0, 0, 0], ["F", "8c", 0.25, 0.25, 0.25]], "relaxed_in": "r²SCAN+D4", "starting_structure": "a measured one from the Crystallography Open Database"}, "values": {"lowest_optical_vibration_at_Γ_in_cm⁻¹": 224, "highest_vibration_at_Γ_without_the_longitudinal_shift_in_cm⁻¹": 291}, "notes_on_the_results": {"notes": ["Optical vibrations at Γ in cm⁻¹, each with the element that has the largest share of its kinetic energy: 224 (×3, 70% F), 291 (×3, 100% F). In a polar crystal these are the transverse frequencies.", "Each element's frequency in cm⁻¹, if one of its atoms moved in every primitive cell, all in step, with the other atoms held, as a root mean square over sites and directions: Sr 123 and F 245. The root mean square of all the frequencies at Γ, with the three acoustic ones as zero, is 212 cm⁻¹."]}, "run_times": {"this_calculation": ["Our DFT code, r²SCAN+D4 finite-difference Γ-point phonons with their ground state (3 atoms, 6×6×6 k-mesh): 8 s on 4 vCPUs (Intel Xeon)."]}}